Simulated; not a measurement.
{"formula": "SrMg2MnSe4", "space_group": "Cmcm", "property": "Bader charges", "method": {"name": "r²SCAN, with Bader's analysis of the density", "program": "our DFT code", "known_error": "In our tests on over 100 crystals, our DFT code's and VASP's mean charges of an element differed by 0.01 e in the median, and by about 0.3 e at most, in perchlorates, where our DFT code's match a calculation with all the electrons."}, "notes": ["Sites are numbered by element in the order of the structure's list, and are given only where an element's atoms differ by 0.05 e or more.", "A Bader charge is not an oxidation state: in a salt it's usually smaller, and in an alloy it also counts how the atoms share the space.", "Our own script averages the atoms' charges, and gives any maximum of the density on a bond between two like atoms of a non-metal or metalloid to those atoms.", "The remaining notes are on the crystal's structure and ground state.", "r²SCAN can choose the wrong magnetic order, or give one to a crystal that really has none."], "caution": "The crystal's structure or ground state is in some doubt; see the notes after the results.", "structure": {"cell": {"a": 4.023, "b": 13.53, "c": 13.909}, "sites": [["Sr", "4c", 0, 0.1265, 0.25], ["Mg", "8f", 0, 0.3747, 0.0497], ["Mn", "4c", 0, 0.8504, 0.25], ["Se", "4a", 0, 0, 0], ["Se", "4c", 0, 0.4543, 0.25], ["Se", "8f", 0, 0.2621, 0.611]], "relaxed_in": "r²SCAN", "starting_structure": "a calculated one from the Alexandria database"}, "values": {"mean_charges_e": {"Sr": 1.52, "Mg": 1.69, "Mn": 1.04, "Se": -1.49}, "charges_of_unlike_sites_e": {"Se1": -1.62, "Se2": -1.37, "Se3": -1.48}, "mean_basin_volumes_Å3": {"Sr": 19.4, "Mg": 6.5, "Mn": 13.1, "Se": 35.9}}, "ground_state": {"method": "r²SCAN", "program": "our DFT code", "energy_above_hull_meV_per_atom": 92, "magnetic_order": "antiferromagnetic"}, "notes_on_the_results": {"notes": ["The remaining notes are on the crystal's structure and ground state.", "Without a U, the gap in r²SCAN of a compound with moments on an open d shell can be several times too narrow."]}, "run_times": {"this_property": ["Our DFT code, r²SCAN single point with Bader charges (32 atoms, 48 k-points, spin-polarised): 63 s on 16 vCPUs (AMD EPYC)."]}}